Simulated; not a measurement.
{"formula": "Cs3FeO3", "space_group": "P2_1/c", "property": "band gap", "method": {"name": "HSE06, without phonons or spin–orbit coupling", "program": "dft", "known_error": "In our tests on 44 magnetic insulators of 3d metals, HSE06 missed the measured gap, mostly an edge of absorption, by 0.7 eV on average, and was usually too wide."}, "notes": ["Excitations within a partly filled d shell can absorb light far below this gap.", "Coordinates of k are in the reciprocal axes of the conventional cell.", "The remaining notes are on the crystal's structure and ground state.", "r²SCAN+U can choose the wrong magnetic order, or give one to a crystal that really has none."], "values": {"band_gap_eV": 3.53, "gap_type": "indirect, but nearly direct", "valence_top_at": "zone-boundary point k = (0.5, 0.5, −0.5)", "conduction_bottom_at": "Γ", "least_direct_gap_eV": 3.55, "least_direct_gap_at": "Γ", "sizes_of_the_largest_moments_within_atomic_spheres_μB": {"Fe": 3.71, "O": 0.21}}, "structure": {"cell": {"a": 7.324, "b": 12.147, "c": 7.795, "beta": 105.61}, "sites": [["Cs", "4e", 0.0276, 0.2459, 0.3909], ["Cs", "4e", 0.334, 0.0082, 0.6312], ["Cs", "4e", 0.4475, 0.7072, 0.5013], ["Fe", "4e", 0.1584, 0.0103, 0.1433], ["O", "4e", 0.1142, 0.5318, 0.3924], ["O", "4e", 0.2613, 0.6073, 0.7924], ["O", "4e", 0.2982, 0.1382, 0.2168]], "relaxed_in": "r²SCAN+U (U = 2.5 eV on Fe)", "starting_structure": "a calculated one from the Materials Project"}, "ground_state": {"method": "r²SCAN+U", "program": "dft", "energy_above_hull_meV_per_atom": 0, "band_gap_eV": 2.73, "magnetic_order": "antiferromagnetic"}, "run_times": {"this_property": ["HSE06 single point with band energies (28 atoms, 12 k-points, bands at 6 k-points, spin-polarised): 95 s on 32 vCPUs (AMD EPYC)."]}}